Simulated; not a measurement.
{"formula": "Ba4Nb14O23", "space_group": "Cmmm", "property": "relaxed structure and formation energy", "method": {"name": "r²SCAN", "program": "dft", "known_error": "On oxides and halides in our tests, it missed measured formation enthalpies by 0.07 eV per atom and volumes by 1% on average. Its competing phases and elements may have used any of our builds. Put on one zero, their energies agreed within 0.13 meV per atom in nine of ten, but about one magnetic run in fifty ended in another state."}, "notes": ["A learned potential took the relaxation's first steps, and DFT finished it. No distortion of lower symmetry was looked for, except any that an order of spins or orbitals brings, so the crystal may be unstable against one.", "The hull is built from a list of measured and predicted phases of these elements, in the same method. Most of those were relaxed by a learned potential and then loosely by DFT, which in a few left the potential's cell as it was.", "In our tests the cohesive energies of 22 transition metals missed by 0.4 eV per atom on average, and a compound carries its elements' errors in proportion.", "The states at the Fermi level are averaged over about 0.1 eV.", "A label such as Nb1 counts that element's sites, in the structure's order.", "The formation energy is relative to bcc Ba, bcc Nb and O₂ molecules.", "Our list of phases has no other structure of this formula, so none was compared."], "structure": {"cell": {"a": 12.471, "b": 20.834, "c": 4.154}, "sites": [["Ba", "8p", 0.1692, 0.3981, 0], ["Nb", "2a", 0, 0, 0], ["Nb", "2c", 0.5, 0, 0.5], ["Nb", "4h", 0.1632, 0, 0.5], ["Nb", "4i", 0, 0.2034, 0], ["Nb", "4j", 0, 0.099, 0.5], ["Nb", "4j", 0, 0.2975, 0.5], ["Nb", "8q", 0.1597, 0.201, 0.5], ["O", "2b", 0.5, 0, 0], ["O", "4g", 0.1706, 0, 0], ["O", "4h", 0.339, 0, 0.5], ["O", "4i", 0, 0.1002, 0], ["O", "4i", 0, 0.3039, 0], ["O", "4j", 0, 0.4045, 0.5], ["O", "8p", 0.1668, 0.1962, 0], ["O", "8q", 0.1665, 0.3013, 0.5], ["O", "8q", 0.1699, 0.0996, 0.5]], "relaxed_in": "r²SCAN", "before_relaxation": {"source": "a measured one from the Crystallography Open Database", "space_group": "Cmmm", "cell": {"a": 12.453, "b": 20.79, "c": 4.149}, "sites": [["Ba", "8p", 0.1697, 0.3978, 0], ["Nb", "2a", 0, 0, 0], ["Nb", "2c", 0.5, 0, 0.5], ["Nb", "4h", 0.1638, 0, 0.5], ["Nb", "4i", 0, 0.2034, 0], ["Nb", "4j", 0, 0.0991, 0.5], ["Nb", "4j", 0, 0.2981, 0.5], ["Nb", "8q", 0.1605, 0.201, 0.5], ["O", "2b", 0.5, 0, 0], ["O", "4g", 0.1716, 0, 0], ["O", "4h", 0.3384, 0, 0.5], ["O", "4i", 0, 0.099, 0], ["O", "4i", 0, 0.3048, 0], ["O", "4j", 0, 0.4055, 0.5], ["O", "8p", 0.1675, 0.1967, 0], ["O", "8q", 0.1655, 0.3016, 0.5], ["O", "8q", 0.1703, 0.0996, 0.5]]}}, "values": {"formation_energy_eV_per_atom": -2.747, "energy_above_hull_meV_per_atom": 0, "cohesive_energy_eV_per_atom": 6.74, "band_gap_eV": 0.0, "states_at_fermi_level_per_eV_per_atom": 0.24, "unenhanced_sommerfeld_coefficient_mJ_per_K2_per_mol_of_atoms": 0.57, "density_g_per_cm3": 6.83, "volume_Å3_per_atom": 13.16, "magnetic_order": "none", "dimensions_of_bonding": 3, "is_polar": false, "nearest_neighbours_Å": {"Nb–O": 1.99, "Ba–O": 2.84}, "neighbours": {"Ba": "12 O at 2.84 to 2.99 Å [BaO₁₂ cuboctahedron]", "Nb1, Nb4 and Nb5": "4 O at 2.08 to 2.15 Å and 8 Nb at 2.86 to 3.01 Å", "Nb2": "6 O (2 at 1.99, 2 at 2.01 and 2 at 2.08 Å) [NbO₆ octahedron]", "Nb3, Nb6 and Nb7": "5 O at 2.08 to 2.23 Å and 4 Nb at 2.83 to 2.91 Å [NbO₅ square pyramid]", "O1, O3 and O6": "2 Nb at 1.99 to 2.23 Å (180° apart) and 4 Ba at 2.96 to 2.99 Å", "O2, O5 and O9": "3 Nb at 2.08 to 2.13 Å and 2 Ba at 2.88 to 2.92 Å", "O4": "4 Nb (2 at 2.08, 1 at 2.09 and 1 at 2.15 Å)", "O7": "3 Nb (2 at 2.08 and 1 at 2.09 Å) and 1 Ba at 2.84 Å", "O8": "3 Nb (1 at 2.08, 1 at 2.09 and 1 at 2.17 Å) and 2 Ba at 2.89 Å"}, "shortest_distances_of_other_pairs_Å": {"Ba–Nb": 3.62}, "lowest_mixture_of_other_formulas": [{"formula": "Ba2Nb5O9", "space_group": "P4/mmm", "share_of_atoms": 0.488, "formation_energy_eV_per_atom": -2.818, "structure_is_from": "the Materials Project"}, {"formula": "Ba3Nb16O23", "space_group": "Cmmm", "share_of_atoms": 0.256, "formation_energy_eV_per_atom": -2.629, "structure_is_from": "the Materials Project"}, {"formula": "BaNb5O8", "space_group": "P4/m", "share_of_atoms": 0.256, "formation_energy_eV_per_atom": -2.719, "structure_is_from": "the Materials Project"}], "energy_above_that_mixture_meV_per_atom": -2}, "measured": ["Measured at an unlisted temperature: a = 12.453 Å, b = 20.790 Å and c = 4.149 Å (Svensson and Grins, Acta Crystallographica B, 1993; COD 2100983). The relaxed volume is 0.5% larger. In the measured cell, the relaxed fractional coordinates put every atom within 0.03 Å of its measured place.", "Measured: volume 13.10 Å³/atom (diffraction)."], "notes_on_the_results": {"notes": ["Through its 12 O, Ba shares faces with 4 Ba and 8 Nb, and corners with 5 Ba and 7 Nb. Through its 4 to 6 O, each Nb shares faces with 0 to 8 Ba, an edge with 0 to 1 Nb, and corners with 0 to 4 Ba and 6 to 10 Nb (Nb–O–Nb 85 to 180°).", "The relaxed crystal is itself among the listed phases, one from the Materials Project, and the Materials Project or the COD lists a sample in its space group.", "No lower state came from starting with parallel or opposed spins."]}, "run_times": {"relaxation_and_ground_state": ["The learned potential PET-MAD, first guess at the structure, which DFT may not use (41 atoms): 9 s on 4 vCPUs (AMD EPYC).", "r²SCAN single point, 5 runs (41 atoms): from 34 s (24 k-points, spin-polarised) to 93 s (40 k-points, spin-polarised, light settings) on 4 vCPUs, summing to 4.8 min.", "r²SCAN single point, 15 runs (41 atoms, light settings): from 11 s to 47 s (both of those: 40 k-points, spin-polarised) on 16 vCPUs, summing to 6.1 min.", "r²SCAN single point, 4 runs: from 3 s (41 atoms, 160 k-points) to 5 s (82 atoms, 24 k-points, spin-polarised, light settings) on one H100 GPU, summing to 19 s.", "r²SCAN relaxation (41 atoms, 81 k-points, 6 steps): 1.8 min on 4 vCPUs (Intel Xeon 6975P-C).", "r²SCAN single point with band energies (41 atoms, 80 k-points, bands at 80 k-points): 1.9 min on 4 vCPUs (AMD EPYC 9R45).", "Together these used 2.2 vCPU-hours and 19 s of an H100."]}}